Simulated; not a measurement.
{"formula": "Rb2LiGaBi2", "space_group": "Ibam", "property": "electric field gradients and quadrupole couplings", "method": {"name": "r²SCAN+rVV10", "program": "dft", "known_error": "In our tests on 74 crystals, 83 quadrupole couplings of various elements lay typically 10% from the measured ones, and within 25% four times in five, though small ones can be far off."}, "notes": ["The gradients are for atoms at rest. Vzz is the tensor's principal value of largest size. A coupling is the size of eQVzz/h, for the isotope's tabulated quadrupole moment Q (Stone, IAEA, INDC(NDS)-0833, 2021, and for Bi arXiv:2503.19488). The gradients are calculated with harder PAW data than usual, which can change the gradients at elements other than Bi by about a tenth.", "Spin–orbit coupling is left out, which can move the gradients at and beside Bi. In our tests it moved some heavy elements' by next to nothing, and Bi's in Bi₂Se₃ by over half.", "The remaining notes are on the crystal's structure and ground state.", "The ground state's two gaps alone don't show whether spin–orbit coupling has inverted the bands.", "Without spin–orbit coupling, the gap in r²SCAN+rVV10 of a compound of Pb, Bi or Po can be far wider than the real one, as it is in PbTe and Bi₂Te₃.", "With spin–orbit coupling a gap in r²SCAN+rVV10 is usually too narrow, unless the bands are inverted, so it needn't be nearer the real one than the gap without."], "caution": "Some of these results are doubtful; see the notes after them.", "structure": {"cell": {"a": 6.976, "b": 16.462, "c": 7.031}, "sites": [["Rb", "8j", 0.238, 0.1676, 0], ["Li", "4a", 0, 0, 0.25], ["Ga", "4b", 0.5, 0, 0.25], ["Bi", "8j", 0.2281, 0.4065, 0]], "relaxed_in": "r²SCAN+rVV10", "starting_structure": "a calculated one from the Alexandria database"}, "values": {"sites": {"Rb": {"Vzz_1e21_V_per_m2": -1.8, "asymmetry": 0.35, "isotope": "87Rb", "quadrupole_coupling_size_MHz": 5.81, "highest_NQR_line_MHz": 2.96}, "Li": {"Vzz_1e21_V_per_m2": -0.068, "asymmetry": 0.97, "isotope": "7Li", "quadrupole_coupling_size_MHz": 0.065, "highest_NQR_line_MHz": 0.037}, "Ga": {"Vzz_1e21_V_per_m2": 1.3, "asymmetry": 0.23, "isotope": "69Ga", "quadrupole_coupling_size_MHz": 5.38, "highest_NQR_line_MHz": 2.71}, "Bi": {"Vzz_1e21_V_per_m2": -51.3, "asymmetry": 0.11, "Vzz_axis": "at 88° to its shortest bond (to Ga)", "isotope": "209Bi", "quadrupole_coupling_size_MHz": 524, "highest_NQR_line_MHz": 87.2}}}, "ground_state": {"method": "r²SCAN+rVV10", "program": "dft", "energy_above_hull_meV_per_atom": 0, "magnetic_order": "none"}, "notes_on_the_results": {"notes": ["Among the atoms of Bi, Vzz lies along 2 different directions.", "By Löwdin's projections, Bi's p orbital along the axis of Vzz holds 1.63 electrons, and the two across it 1.24 each on average. These counts move charge from anions to cations, so they compare only between sites with like neighbours, and to about 0.03 electron. In our tests such counts followed large changes of a gradient, but not always those of about 10%.", "Where the asymmetry is near 1, Vzz's sign and axis say little."]}, "run_times": {"this_property": ["r²SCAN+rVV10 single point with electric field gradients (12 atoms, 120 k-points, 800 eV cutoff): 6.2 min on 4 vCPUs (Intel Xeon).", "r²SCAN+rVV10 single point (12 atoms, 120 k-points): 73 s on 4 vCPUs (Intel Xeon).", "Together these used 30 vCPU-minutes."]}}